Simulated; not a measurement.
{"material": "amorphous SiO₂/largely crystalline HfO₂ with an oxide layer of 75% Y and 25% La", "family": "dipole layers between amorphous silica and largely crystalline hafnia", "design": {"dopant": "Y", "codopant": "La", "share": 25}, "added_cations_1e14_per_cm2": {"La": 1.81, "Y": 5.44}, "method": "Learned potentials made this structure. NEP89 quenched the two films, and PET-MAD relaxed them, and then, with every mass set to 25 u, melted the middle of the stack at 5000 K, held it at 3200 K for 4.5 ps, cooled it to 1400 K in 9 ps and then to 100 K, and relaxed it. r²SCAN at 500 eV (PAW, Γ point, dipole correction) then relaxed it for up to 12 steps, towards 0.12 eV/Å. Atoms tagged 0 stayed where the potentials put them, and those tagged 2 moved as one body. The undoped stacks' and crystalline oxides' values were calculated beforehand in the DFT code, with the same PAW files. A threshold shift is the vacuum step of a blank, which is the same stack with a layer of HfO₂, less this stack's.", "check_against_measurements": "This method missed its check: for six elements, differences between mean shifts were 0.32 V off, where 0.25 was allowed and predicting no change gives 0.44. That supports a large change's direction, and not its size. The other quantities are unchecked. Measured with Y alone, in other stacks: −0.14 V for 0.1 nm of its oxide, and −0.22 V for 0.7 nm (Zheng et al., IEEE Transactions on Electron Devices, 2022).", "limits": "There is no silicon channel, gate metal or fixed charge, and the layer was put at the interface by hand. The potentials have no explicit long-range electrostatics. PET-MAD's energies favour large dipoles more than r²SCAN's do, so it probably exaggerates differences between layers. The slab's free faces can set its gap. The melt's height is fixed by an assumed volume for each oxide, which the added thickness mostly repeats.", "note": "This is one small glass. Its step scatters from glass to glass by 0.6 to 1.2 V, depending on the layer, so only the mean of many is a prediction. A state's shares are as the DFT code divides it among the atoms, and another division would give other shares.", "zero_of_the_shifts": "The blank only adds HfO₂ to HfO₂, which should shift nothing, yet its vacuum step lies 0.26 ± 0.05 V from that of the stack with no layer, for an unknown cause. So the zero of these shifts is unsure by about that much, and those from the blank were mostly more negative than the measured ones.", "threshold_shift_of_all_cells_V": {"mean": -0.357, "standard_error": 0.072, "cells": 128, "mean_from_the_stack_with_no_layer": -0.092}, "r2SCAN": {"vacuum_step_hafnia_less_silica_eV": -0.632, "slab_gap_eV": 4.2, "highest_filled_state_shares": {"Si": 0.0, "O": 0.88, "Hf": 0.0, "Y": 0.05, "La": 0.06}, "lowest_empty_state_shares": {"Si": 0.0, "O": 0.41, "Hf": 0.59, "Y": 0.01, "La": 0.0}, "threshold_shift_V": -0.773, "largest_force_left_eV_per_angstrom": 0.094, "dopants": {"La": {"effective_coordination_number": 5.73, "oxygen_bond_angstrom": 2.403, "share_of_its_oxygens_on_Si": 0.23, "share_of_its_oxygens_on_Hf": 0.77}, "Y": {"effective_coordination_number": 5.31, "oxygen_bond_angstrom": 2.264, "share_of_its_oxygens_on_Si": 0.36, "share_of_its_oxygens_on_Hf": 0.5}}, "Si_O_Si_bridges": 42, "oxygens_on_one_Si": 11, "O_O_bonds": 0}, "structure_from_the_learned_potentials": {"cell_angstrom": [10.5, 10.5, 29.0], "elements": "Si O Si O O Si Si O Si O O O O Si O Si O O O O Si O Si O O Si Si Si O O O O Si O O Si O O O Si O O O Si O Si O O O O O O O Si Si O O O O O O O Si Si Si O Si O O Si O O O Hf O O O Hf Hf O Hf O O O O O O O O O O Hf O O O Hf O O O Hf O O O O O Hf O O O Hf O Hf O Hf Hf O Hf O O O O O Hf Hf O Hf Hf O O O Hf O Hf Hf O O Hf O O O Hf O Hf Hf O O O O O Y O Y O O Y Y Y La O O O Y O La", "tags": "00001100011011111111101000011110101011010100110101001100111000000000110012211121221212212221111111212211222122122122121112221111221221122122211111111111111111111111", "positions_angstrom": [[4.75, 7.036, 8.509], [2.42, 5.132, 5.764], [0.911, 1.338, 6.028], [9.968, 1.146, 5.259], [9.71, 2.713, 11.539], [7.21, 5.586, 9.207], [4.015, 5.354, 6.141], [6.361, 6.863, 8.719], [9.177, 10.267, 5.692], [10.216, 7.613, 9.754], [8.462, 0.284, 11.601], [8.077, 5.046, 7.862], [2.777, 6.194, 14.407], [4.396, 0.368, 10.982], [5.921, 4.868, 10.065], [9.438, 6.864, 11.035], [3.276, 4.581, 10.146], [8.978, 7.989, 12.09], [4.569, 0.854, 9.429], [2.127, 8.759, 9.303], [1.905, 4.756, 9.237], [4.184, 5.686, 7.75], [2.903, 8.181, 10.608], [8.884, 2.545, 7.974], [4.571, 6.675, 5.353], [6.017, 2.934, 6.116], [1.333, 4.062, 6.357], [7.117, 1.158, 11.295], [10.133, 5.612, 11.868], [8.449, 0.743, 14.104], [3.651, 1.153, 12.154], [9.097, 10.41, 7.332], [0.201, 4.067, 11.658], [2.568, 8.235, 5.372], [5.898, 0.131, 11.669], [8.727, 3.839, 7.001], [0.537, 0.428, 12.213], [7.013, 1.391, 9.676], [7.56, 3.459, 5.912], [7.495, 2.054, 14.009], [10.188, 4.301, 6.364], [4.548, 5.728, 12.317], [1.618, 2.688, 5.522], [0.97, 7.788, 8.725], [1.684, 6.3, 8.785], [9.914, 1.094, 11.315], [4.386, 8.223, 7.449], [1.26, 3.703, 12.781], [6.209, 0.022, 7.368], [9.986, 0.779, 9.727], [0.701, 8.116, 7.19], [10.209, 9.089, 5.172], [0.733, 4.143, 10.121], [4.527, 5.375, 10.766], [6.171, 10.5, 5.738], [0.667, 1.459, 7.628], [7.112, 2.352, 12.377], [6.046, 1.601, 14.625], [4.14, 7.023, 10.039], [5.818, 1.536, 5.277], [7.659, 10.104, 5.162], [1.819, 3.884, 7.878], [4.148, 8.184, 5.826], [5.887, 1.155, 8.478], [1.2, 8.951, 5.886], [4.926, 4.071, 5.724], [9.696, 1.158, 8.218], [5.078, 9.391, 5.237], [8.142, 3.284, 14.807], [4.259, 6.576, 13.752], [1.77, 10.483, 5.898], [5.759, 2.565, 7.687], [2.31, 10.045, 14.558], [4.337, 2.492, 23.413], [0.337, 9.496, 21.825], [6.868, 4.749, 20.1], [4.565, 7.7, 19.946], [5.921, 9.22, 19.719], [7.003, 7.742, 22.311], [9.575, 8.563, 14.756], [4.34, 5.991, 23.412], [3.194, 0.743, 23.835], [9.143, 0.383, 19.655], [5.636, 7.741, 23.783], [1.585, 7.91, 20.16], [0.339, 5.994, 21.825], [5.588, 9.495, 21.827], [3.836, 7.876, 16.94], [0.384, 4.242, 23.78], [8.113, 2.492, 22.022], [8.116, 5.993, 22.02], [5.044, 5.635, 19.767], [7.238, 7.707, 20.2], [6.034, 6.168, 18.132], [4.238, 3.766, 19.541], [7.969, 6.278, 18.954], [8.709, 2.349, 17.682], [1.374, 0.708, 20.23], [8.444, 4.242, 23.833], [0.744, 6.061, 19.416], [5.585, 2.494, 21.826], [3.196, 7.743, 23.834], [9.859, 7.61, 18.862], [9.486, 5.025, 19.288], [0.334, 2.491, 21.822], [9.589, 2.491, 23.41], [3.193, 4.243, 23.838], [6.644, 9.366, 17.867], [5.635, 4.241, 23.782], [9.592, 9.491, 23.413], [6.593, 0.659, 20.069], [9.588, 5.991, 23.41], [0.387, 0.743, 23.782], [2.486, 3.757, 18.301], [1.752, 4.243, 22.309], [2.866, 9.493, 22.023], [7.881, 0.594, 18.081], [5.588, 5.992, 21.825], [6.605, 9.034, 14.511], [2.858, 6.182, 18.703], [1.494, 4.253, 20.114], [8.446, 0.744, 23.837], [4.339, 9.493, 23.412], [7.002, 0.742, 22.312], [1.012, 5.159, 17.449], [0.265, 9.697, 19.696], [9.779, 8.167, 16.754], [8.217, 6.9, 16.94], [2.863, 2.493, 22.024], [2.866, 5.991, 22.023], [4.879, 1.761, 19.362], [5.636, 0.744, 23.784], [1.752, 0.742, 22.308], [2.635, 6.24, 16.445], [0.632, 1.911, 15.259], [8.114, 9.493, 22.029], [1.754, 7.742, 22.309], [1.494, 9.542, 18.055], [8.445, 7.74, 23.837], [0.386, 7.744, 23.781], [7.002, 4.242, 22.309], [0.953, 2.523, 17.856], [8.281, 9.354, 13.534], [3.098, 8.428, 18.751], [2.025, 7.44, 11.649], [5.331, 6.15, 14.879], [1.064, 7.476, 16.144], [3.862, 9.363, 11.016], [6.074, 1.839, 17.833], [9.888, 3.296, 16.161], [3.506, 4.408, 16.662], [1.921, 0.811, 16.587], [3.513, 1.609, 15.165], [4.129, 8.17, 13.534], [6.128, 7.598, 16.277], [1.835, 1.733, 13.455], [4.567, 10.343, 14.005], [1.37, 8.202, 13.756], [3.48, 1.973, 17.886], [4.178, 10.202, 19.201], [8.22, 6.051, 10.326], [4.962, 2.793, 16.121], [9.323, 10.017, 17.177], [9.994, 2.671, 19.683]]}, "structure_after_r2SCAN": {"cell_angstrom": [10.5, 10.5, 29.0], "elements": "Si O Si O O Si Si O Si O O O O Si O Si O O O O Si O Si O O Si Si Si O O O O Si O O Si O O O Si O O O Si O Si O O O O O O O Si Si O O O O O O O Si Si Si O Si O O Si O O O Hf O O O Hf Hf O Hf O O O O O O O O O O Hf O O O Hf O O O Hf O O O O O Hf O O O Hf O Hf O Hf Hf O Hf O O O O O Hf Hf O Hf Hf O O O Hf O Hf Hf O O Hf O O O Hf O Hf Hf O O O O O Y O Y O O Y Y Y La O O O Y O La", "tags": "00001100011011111111101000011110101011010100110101001100111000000000110012211121221212212221111111212211222122122122121112221111221221122122211111111111111111111111", "positions_angstrom": [[4.75, 7.036, 8.509], [2.42, 5.132, 5.764], [0.911, 1.338, 6.028], [9.968, 1.146, 5.259], [9.799, 2.662, 11.556], [7.204, 5.575, 9.193], [4.015, 5.354, 6.141], [6.361, 6.863, 8.719], [9.177, 10.267, 5.692], [10.208, 7.574, 9.729], [8.515, 0.244, 11.55], [8.077, 5.046, 7.862], [2.828, 6.21, 14.271], [4.449, 0.322, 10.94], [5.91, 4.828, 10.001], [9.441, 6.824, 11.016], [3.262, 4.543, 10.116], [8.984, 7.964, 12.044], [4.576, 0.875, 9.411], [2.123, 8.768, 9.284], [1.893, 4.762, 9.225], [4.184, 5.686, 7.75], [2.925, 8.172, 10.568], [8.884, 2.545, 7.974], [4.571, 6.675, 5.353], [6.017, 2.934, 6.116], [1.333, 4.062, 6.357], [7.175, 1.124, 11.24], [10.124, 5.578, 11.865], [8.521, 0.74, 14.029], [3.688, 1.077, 12.106], [9.097, 10.41, 7.332], [0.237, 4.055, 11.642], [2.568, 8.235, 5.372], [5.954, 0.105, 11.613], [8.727, 3.839, 7.001], [0.605, 0.354, 12.176], [7.056, 1.353, 9.628], [7.56, 3.459, 5.912], [7.579, 2.057, 13.921], [10.188, 4.301, 6.364], [4.579, 5.668, 12.253], [1.618, 2.688, 5.522], [0.97, 7.788, 8.725], [1.699, 6.304, 8.767], [9.978, 1.047, 11.306], [4.386, 8.223, 7.449], [1.351, 3.724, 12.716], [6.209, 0.022, 7.368], [10.025, 0.767, 9.713], [0.701, 8.116, 7.19], [10.209, 9.089, 5.172], [0.698, 4.165, 10.086], [4.524, 5.329, 10.712], [6.171, 10.5, 5.738], [0.667, 1.459, 7.628], [7.193, 2.342, 12.284], [6.128, 1.591, 14.507], [4.123, 6.975, 10.017], [5.818, 1.536, 5.277], [7.659, 10.104, 5.162], [1.819, 3.884, 7.878], [4.148, 8.184, 5.826], [5.887, 1.155, 8.478], [1.2, 8.951, 5.886], [4.926, 4.071, 5.724], [9.696, 1.158, 8.218], [5.078, 9.391, 5.237], [8.231, 3.296, 14.69], [4.31, 6.585, 13.642], [1.77, 10.483, 5.898], [5.759, 2.565, 7.687], [2.424, 10.046, 14.522], [4.488, 2.464, 23.213], [0.487, 9.467, 21.625], [6.997, 4.72, 19.902], [4.69, 7.684, 19.764], [6.043, 9.192, 19.527], [7.154, 7.713, 22.11], [9.643, 8.598, 14.671], [4.49, 5.962, 23.212], [3.344, 0.714, 23.635], [9.253, 0.407, 19.535], [5.787, 7.712, 23.583], [1.715, 7.892, 19.975], [0.49, 5.966, 21.624], [5.738, 9.466, 21.626], [3.954, 7.87, 16.779], [0.535, 4.213, 23.58], [8.264, 2.463, 21.821], [8.266, 5.964, 21.82], [5.162, 5.622, 19.591], [7.357, 7.677, 20.001], [6.145, 6.135, 17.955], [4.37, 3.755, 19.365], [8.09, 6.232, 18.782], [8.826, 2.324, 17.512], [1.507, 0.67, 20.025], [8.594, 4.214, 23.632], [0.872, 6.042, 19.264], [5.735, 2.465, 21.626], [3.346, 7.714, 23.634], [9.971, 7.58, 18.73], [9.625, 4.996, 19.083], [0.484, 2.462, 21.622], [9.739, 2.462, 23.209], [3.343, 4.214, 23.637], [6.778, 9.349, 17.676], [5.785, 4.213, 23.582], [9.742, 9.463, 23.213], [6.721, 0.632, 19.867], [9.739, 5.962, 23.21], [0.538, 0.715, 23.582], [2.61, 3.742, 18.138], [1.903, 4.214, 22.109], [3.016, 9.465, 21.822], [8.007, 0.587, 17.943], [5.738, 5.963, 21.625], [6.658, 9.037, 14.419], [2.978, 6.161, 18.53], [1.632, 4.232, 19.938], [8.596, 0.716, 23.637], [4.49, 9.464, 23.211], [7.153, 0.714, 22.111], [1.135, 5.144, 17.284], [0.36, 9.688, 19.504], [9.891, 8.138, 16.645], [8.339, 6.86, 16.782], [3.013, 2.465, 21.824], [3.017, 5.963, 21.823], [5.012, 1.745, 19.182], [5.786, 0.715, 23.584], [1.902, 0.713, 22.108], [2.735, 6.227, 16.305], [0.689, 1.877, 15.136], [8.265, 9.464, 21.829], [1.904, 7.714, 22.108], [1.611, 9.508, 17.871], [8.596, 7.711, 23.636], [0.537, 7.715, 23.581], [7.152, 4.214, 22.108], [1.062, 2.534, 17.687], [8.328, 9.35, 13.465], [3.217, 8.433, 18.584], [2.021, 7.443, 11.588], [5.392, 6.147, 14.748], [1.151, 7.454, 16.008], [3.971, 9.305, 10.889], [6.194, 1.828, 17.652], [10.012, 3.325, 16.032], [3.598, 4.395, 16.482], [2.013, 0.81, 16.476], [3.579, 1.655, 15.018], [4.198, 8.169, 13.38], [6.241, 7.56, 16.149], [1.917, 1.737, 13.384], [4.638, 10.333, 13.967], [1.427, 8.255, 13.696], [3.596, 1.96, 17.732], [4.308, 10.184, 19.007], [8.21, 6.018, 10.322], [5.056, 2.807, 15.979], [9.509, 9.989, 17.141], [10.114, 2.664, 19.517]]}, "run_times": ["melt and quench of 2 cells with the learned potential PET-MAD, 64 runs (164 atoms): 2,254 to 5,238 s each on 4 vCPUs (AMD EPYC, Intel Xeon).", "r²SCAN relaxation, 128 runs (164 atoms): 128 to 759 s each on 16 vCPUs (AMD EPYC, Intel Xeon).", "HSE06 single point, 4 runs (164 atoms): 476 to 512 s each on 16 vCPUs (AMD EPYC)."]}